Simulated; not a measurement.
{"formula": "Ag2GaCl6", "space_group": "C2/c", "property": "relaxed structure and formation energy", "method": {"name": "r²SCAN+rVV10", "program": "dft", "known_error": "On compounds with a large volume per atom in our tests, it missed measured formation enthalpies by 0.06 eV per atom and volumes by 1.7% on average. Its competing phases and elements may have used any of our builds. Put on one zero, their energies agreed within 0.13 meV per atom in nine of ten, but about one magnetic run in fifty ended in another state."}, "notes": ["A learned potential took the relaxation's first steps, and DFT finished it. No distortion of lower symmetry was looked for, except any that an order of spins or orbitals brings, so the crystal may be unstable against one.", "The hull is built from a list of measured and predicted phases of these elements, in the same method. Most of those were relaxed by a learned potential and then loosely by DFT, which in a few left the potential's cell as it was.", "In our tests the cohesive energies of 22 transition metals missed by 0.4 eV per atom on average, and a compound carries its elements' errors in proportion.", "The states at the Fermi level are averaged over about 0.1 eV.", "A label such as Cl1 counts that element's sites, in the structure's order.", "The formation energy is relative to fcc Ag, α-Ga and Cl₂ molecules.", "Our list of phases has no other structure of this formula, so none was compared."], "caution": "Some of these results are doubtful; see the notes after them.", "structure": {"cell": {"a": 11.342, "b": 16.487, "c": 5.092, "beta": 115.86}, "sites": [["Ag", "8f", 0.1332, 0.095, 0.1193], ["Ga", "4e", 0, 0.664, 0.25], ["Cl", "8f", 0.1175, 0.0873, 0.6056], ["Cl", "8f", 0.1261, 0.2651, 0.1259], ["Cl", "8f", 0.1202, 0.4204, 0.6272]], "relaxed_in": "r²SCAN+rVV10", "before_relaxation": {"source": "a calculated one from the Alexandria database", "space_group": "C2/c", "cell": {"a": 11.446, "b": 17.851, "c": 5.204, "beta": 115.06}, "sites": [["Ag", "8f", 0.135, 0.1007, 0.1188], ["Ga", "4e", 0, 0.6671, 0.25], ["Cl", "8f", 0.1086, 0.0904, 0.5961], ["Cl", "8f", 0.1228, 0.2672, 0.1167], ["Cl", "8f", 0.1228, 0.4142, 0.6388]]}}, "values": {"formation_energy_eV_per_atom": -0.981, "energy_above_hull_meV_per_atom": 0, "cohesive_energy_eV_per_atom": 2.9, "band_gap_eV": 0.0, "states_at_fermi_level_per_eV_per_atom": 0.35, "unenhanced_sommerfeld_coefficient_mJ_per_K2_per_mol_of_atoms": 0.83, "density_g_per_cm3": 3.86, "volume_Å3_per_atom": 23.8, "magnetic_order": "none", "dimensions_of_bonding": 3, "is_polar": false, "nearest_neighbours_Å": {"Ga–Cl": 2.16, "Ag–Cl": 2.53}, "neighbours": {"Ag": "6 Cl at 2.53 to 3.01 Å [AgCl₆ octahedron, uneven bonds, angles 84 to 97°]", "Ga": "4 Cl (2 at 2.16 and 2 at 2.22 Å) [GaCl₄ tetrahedron, angles 102 to 115°]", "Cl1": "4 Ag (1 at 2.55, 2 at 2.56 and 1 at 3.01 Å)", "Cl2": "1 Ga at 2.16 Å and 1 Ag at 2.81 Å (Ga–Cl–Ag 123°)", "Cl3": "1 Ga at 2.22 Å and 1 Ag at 2.53 Å (Ga–Cl–Ag 118°)"}, "shortest_distances_of_other_pairs_Å": {"Ag–Ag": 3.65}, "lowest_mixture_of_other_formulas": [{"formula": "AgGaCl4", "space_group": "P2_1/c", "share_of_atoms": 0.667, "formation_energy_eV_per_atom": -1.174, "structure_is_by_analogy": true}, {"formula": "Ag3Cl5", "space_group": "C2/m", "share_of_atoms": 0.296, "formation_energy_eV_per_atom": -0.621, "structure_is_by_analogy": true}, {"formula": "Cl2", "space_group": "Cmce", "share_of_atoms": 0.037, "formation_energy_eV_per_atom": -0.207, "structure_is_from": "the Materials Project"}], "energy_above_that_mixture_meV_per_atom": -6}, "notes_on_the_results": {"notes": ["Through its 6 Cl, Ag shares edges with 5 Ag, and corners with 2 Ag (Ag–Cl–Ag 171°) and 2 Ga. Through its 4 Cl, Ga shares corners with 4 Ag.", "The crystal's strongest bonds, judged by their lengths, formed layers before its relaxation, and now form a three-dimensional network. A bond that joins them, Ag–Cl, has shortened from 3.42 to 3.01 Å.", "The relaxed crystal is itself among the listed phases, one from Alexandria.", "Weak moments appear on a coarse mesh of k-points, but not on the finest.", "By the formula's charges, there are holes on its Ag or its anions, which r²SCAN+rVV10 may spread too far. So the real crystal may have moments or a gap, as most other salts with such holes do in our calculations."]}, "run_times": {"relaxation_and_ground_state": ["The learned potential PET-MAD, first guess at the structure, which DFT may not use (18 atoms): 15 s on 4 vCPUs (AMD EPYC).", "r²SCAN+rVV10 single point, 16 runs: from 6 s to 46 s (both of those: 18 atoms, 54 k-points, spin-polarised, light settings) on 16 vCPUs, summing to 4.7 min.", "r²SCAN+rVV10 relaxation, 4 runs (18 atoms): from 27 s (96 k-points, spin-polarised, 8 steps) to 73 s (225 k-points, spin-polarised, 3 steps) on 16 vCPUs, summing to 3.4 min.", "r²SCAN+rVV10 single point with band energies (18 atoms, 128 k-points, bands at 169 k-points): 12 s on 16 vCPUs (AMD EPYC).", "Together these used 2.2 vCPU-hours."]}}